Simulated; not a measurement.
{"step": "HCOOH* + Cl* → HCOO* + HCl*", "face": "Ni(111)", "about": "Part of a network of reactions for the thermal atomic layer deposition of Ni on itself. The slab was cut from the crystal at rev-vdW-DF2's lattice (a = 3.497 Å), and is 6.1 Å thick, with its lowest 50% of atoms held. It's a magnet in rev-vdW-DF2, with up to 0.7 μB on an atom, and the learned potentials that proposed its structures take no spin. In rev-vdW-DF2's tests of this slab with Cl, CO and an adatom, a finer k-mesh than the energies' moved an energy of adsorption by up to 0.01 eV (0.8%), a wider cell (where the site was the same) by 0.007 eV (0.4%), and more held layers by 0.01 eV (0.6%), where the percentages are of those energies' mean size. r²SCAN+rVV10 makes the clean slab a stronger magnet than rev-vdW-DF2 does (0.81 μB an atom against 0.65), and can stand apart on it: counted from CH₄ and H₂, it puts a C atom 0.48 eV higher, against at most 0.13 on the pure metals without spin.", "method": "Plane-wave PAW DFT in our DFT code. rev-vdW-DF2 made the structures and vibrations, from starts that learned potentials proposed, and r²SCAN+rVV10, optB88-vdW and RPBE are single points on those structures. optB88-vdW is close kin to rev-vdW-DF2, so their agreement shows little, and RPBE has no dispersion, so it binds large fragments too weakly. A star marks what is adsorbed. Each fragment is alone in its cell on a clean face, where a film that grows is crowded and rough. Energies are electronic, with no zero-point energy unless they say so. The slab is Ni64, with its lowest 32 atoms held, in a cell of 0.85 nm² by 22.5 Å, with a dipole correction. Its k-mesh is 2×2 shifted for structures and 3×3 shifted for energies, which are extrapolated from a Gaussian smearing of 0.2 eV. Each energy had a search for lower electronic states. rev-vdW-DF2's also tested for a magnet, and the other methods have spin only where it found one. Wavenumbers are with the slab held still, so by the reduced mass the stretch of a bond to one of its atoms is too low, by up to about half where that atom is much the lighter. Reactants and products are each at their lowest found, and apart, from runs that aren't among those timed here. Atoms count as bonded within 1.22 times the sum of their covalent radii plus 0.1 Å, and hollows of different stacking aren't told apart.", "search": "The learned potential PET-MAD began 36 scans and 80 guesses with the bonds half made, and refined the lowest. Another learned potential climbed from 32 copies of the lowest tops. DFT tried 2 of the lowest paths, and a lower one may exist. Moves between sites and conformers are taken to be faster than the step. One calculator jumped between all these structures, which is the likely cause of any warning on its trajectory's energy.", "known_errors": ["Against 15 barriers of small molecules on Ru, Rh, Ir and NiAl, derived from measurements (three are those of functionals that match molecular beams, one of them RPBE), the mean absolute error was 0.41 eV (46% of the mean size) in rev-vdW-DF2, 0.50 (55%) in r²SCAN+rVV10, 0.35 (39%) in optB88-vdW and 0.16 (18%) in RPBE. On average rev-vdW-DF2 put the 7 from the gas 0.56 eV (77%) too low, the 5 splittings on the surface 0.29 eV (31%) too low and the 3 recombinations 0.28 eV (22%) too high. In rev-vdW-DF2, 29 differences between them of over 0.2 eV (0.87 on average) were 58% off, and 86% had the right sign. So rev-vdW-DF2 missed our pass mark (0.2 eV and 25%, with differences under 50% off and 85% right in sign). RPBE met it. Trends between faces are barely tested. No measured case had a halogen, a precursor or a large ligand, or was on Mo or a silicide.", "A random 162 steps were searched again on PET-MAD alone, about three times as hard and from another seed. In rev-vdW-DF2 its top was over 0.1 eV lower (about 14% of a typical barrier) in 24, and that much higher in 11. Only 10 of the lower ones were converged saddles that lead to the products, and those were at most 0.5 eV lower.", "As a test of the program alone, VASP made r²SCAN+rVV10 single points on the same structures for 1099 steps of smaller fragments without spin. Its barriers differed from our DFT code's by a mean 0.004 eV (0.6% of their mean size), and by at most 0.03."], "outcome": "On the lowest proposed path DFT couldn't converge this step's saddle, so the barrier is only an estimate, which may be too high or too low. The top is no stationary point: DFT relaxed it with its reacting coordinates held where PET-MAD's path was highest, and with springs on any other bond within the adsorbate that was about to part. Its distances from the slab were held too, as a first relaxation slid away from that point or was otherwise unsound. ", "reaction_energy_eV": {"rev-vdW-DF2": 0.98, "r²SCAN+rVV10": 0.96, "optB88-vdW": 0.89, "RPBE": 0.9, "range": "0.09 eV, 10% of their mean size (0.09 eV without RPBE)", "signs": "agree"}, "in_rev-vdW-DF2": {"apart": {"HCOOH*": "O to 1 Ni", "Cl*": "Cl to 3 Ni", "HCl*": "Cl to 1 Ni", "HCOO*": "O to 1 Ni (×2)"}, "at_the_top": {"bonds_to_the_slab_Å": {"O1–Ni(s)": [1.92], "O4–Ni(s)": [1.95], "Cl6–Ni(s)": [2.46]}, "own_bonds_Å": {"O1–C2": 1.26, "C2–H3": 1.11, "C2–O4": 1.28, "H5–Cl6": 1.31}, "bader_charge_e": -0.59, "bader_charges_e": {"O1": -1.12, "C2": 1.56, "H3": 0.07, "O4": -1.14, "H5": 0.34, "Cl6": -0.31}, "work_function_eV": {"clean": 5.33, "with_it": 4.62}, "d_band_centre_of_the_bonded_atoms_when_clean_eV": -1.46, "moment_of_the_cell_μB": {"clean": 41.45, "with_it": 41.55}, "largest_move_of_a_slab_atom_Å": 0.15, "wavenumbers_cm-1": "26i 49 88 97 109 142 246 308 343 369 439 744 964 1289 1330 1507 2522 2940", "structure_Å": "O1 0.00 0.00 2.04; C2 -1.12 0.02 2.62; H3 -1.11 0.20 3.71; O4 -2.26 -0.17 2.09; H5 -2.30 -2.04 2.57; Cl6 -1.59 -3.13 2.41; Ni(s) 0.08 -0.26 0.14; Ni(s) -2.43 -0.26 0.14; Ni(s) -1.18 -2.47 0.08"}}, "run_times": ["a search for a fragment's poses with the learned potential PET-MAD (69 atoms): 486 s on 16 vCPUs (AMD EPYC).", "a search for a step's saddles with the learned potential PET-MAD (70 atoms): 2,366 s on 16 vCPUs (Intel Xeon).", "rev-vdW-DF2 search for a saddle and its ends in our DFT code, with the learned potential PET-MAD choosing the steps, 2 runs (70 atoms): 1,790 to 7,331 s each on 16 vCPUs (AMD EPYC, Intel Xeon).", "rev-vdW-DF2 relaxation of a slab in our DFT code (64 atoms): 78 s on 16 vCPUs (AMD EPYC).", "rev-vdW-DF2 single point on a slab in our DFT code, with a search for lower electronic states, 3 runs (64 to 70 atoms): 145 to 189 s each on 16 vCPUs (AMD EPYC, Intel Xeon).", "r²SCAN+rVV10 single point on a slab in our DFT code, with a search for lower electronic states, 2 runs (64 to 70 atoms): 550 to 934 s each on 16 vCPUs (Intel Xeon).", "optB88-vdW single point on a slab in our DFT code, with a search for lower electronic states, 2 runs (64 to 70 atoms): 158 to 358 s each on 16 vCPUs (AMD EPYC).", "RPBE single point on a slab in our DFT code, with a search for lower electronic states, 2 runs (64 to 70 atoms): 174 to 316 s each on 16 vCPUs (Intel Xeon).", "searches for saddles and their ends with a learned potential, and not DFT (70 atoms): 30 s on one shared H100.", "rev-vdW-DF2 relaxation of a held top in our DFT code, with the learned potential PET-MAD choosing the steps (70 atoms): 163 s on 16 vCPUs (AMD EPYC).", "rev-vdW-DF2 force constants of an adsorbate by finite differences in our DFT code (70 atoms): 1,326 s on 16 vCPUs (Intel Xeon)."]}